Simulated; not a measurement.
{"formula": "CdZnSeS", "space_group": "P3m1", "property": "large polarons", "method": {"name": "r²SCAN, by Fröhlich's model and Feynman's solution of it, from the band masses, the Born charges and the vibrations at Γ", "program": "dft", "known_error": "In our tests on six simple semiconductors and halides, the electrons' coupling lay within 20% of the value that follows from measurements in five (listed by Devreese, arXiv:cond-mat/0004497) and was half of it in CuCl (whose measured phonon we took from memory), and holes, edges of d or f bands and compounds of Pb, Bi or Po weren't tested."}, "notes": ["Spin–orbit coupling is left out. Where an edge is made of the levels of Se, other than s levels, it can change that carrier's mass severalfold, and the other values change with the mass.", "Masses are in electron masses, at the polar phonons' energy from each band edge, and α is the Fröhlich coupling. The model leaves out short-range forces, which can trap a carrier whatever its α.", "The remaining notes are on the crystal's structure and ground state.", "The gap in r²SCAN is typically 20 to 30% too narrow, by our tests."], "values": {"electron_frohlich_coupling": 0.475, "electron_polaron_binding_meV": 16, "electron_polaron_mass_m_e": 0.15, "hole_frohlich_coupling": 1.11, "hole_polaron_binding_meV": 37, "hole_polaron_mass_m_e": 1.2, "mean_longitudinal_polar_phonon_meV": 33}, "structure": {"cell": {"a": 4.074, "c": 6.691}, "sites": [["Cd", "1a", 0, 0, 0], ["Zn", "1b", "1/3", "2/3", 0.4852], ["Se", "1a", 0, 0, 0.6043], ["S", "1b", "1/3", "2/3", 0.1374]], "relaxed_in": "r²SCAN", "starting_structure": "a calculated one from the Open Quantum Materials Database"}, "ground_state": {"method": "r²SCAN", "program": "dft", "energy_above_hull_meV_per_atom": 41, "magnetic_order": "none"}, "notes_on_the_results": {"notes": ["ε∞ is 5.87 and ε₀ is 9.18, and 1/ε∞ − 1/ε₀, as a mean over directions, is 0.0614. The longitudinal polar modes that screen most lie between 25 and 40 meV.", "Electrons, at Γ: the conductivity mass is 0.14, and α uses ⟨√m⟩² = 0.14. Summed over the polar modes, α is 0.48, and with a mean phonon of 33 meV the length √(ħ/2mω) is 28.7 Å. The polaron is bound by 15.6 meV, and its mass is 0.15.", "Holes, at Γ: the conductivity mass is 0.96, and α uses ⟨√m⟩² = 0.78, over 2 bands. Summed over the polar modes, α is 1.11, and with a mean phonon of 33 meV the length √(ħ/2mω) is 12.2 Å. The polaron is bound by 36.9 meV, and its mass is 1.2. With the band's anisotropy, the coupling is taken to add to the polaron's mass as α = 1.31 would in a round band. By direction and band, the masses run from about 0.14 to 1.6 or more, so one mass stands for them only roughly."]}, "run_times": {"this_property": ["r²SCAN DFPT Γ-point phonons, permittivity and Born charges with their ground state (4 atoms, 196 k-points, further k-points of its own for the field's response): 59 s on 4 vCPUs (AMD EPYC).", "r²SCAN single point with band energies (4 atoms, 144 k-points, bands at 56 k-points): 10 s on 4 vCPUs (AMD EPYC).", "Together these used 4.6 vCPU-minutes."]}}